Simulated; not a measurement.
{"formula": "MgMoTeO6", "space_group": "P2_12_12", "property": "point defect", "of": {"defect": "Tm on Te's site"}, "method": {"name": "DD-RSH-CAM supercell at one k-point, with the atoms held where r²SCAN+rVV10 left them after a search in PBEsol, and corrected for its size, with the 4f electrons of Tm held in the core, as many as Tm³⁺ has", "program": "VASP 6.6.1, with our DFT code for the band gap and the permittivities, and pydefect 0.10.1 for the correction", "known_error": "This sort of defect wasn't checked systematically, but donors' levels deeper than 0.1 eV were 0.4 eV from measured ones on average, and anion vacancies' 0.2 eV; any level at which the 4f shell of Tm gains or loses an electron is missing, and so is any charge that needs one."}, "notes": ["Charges from +1 to −1 were calculated, in a supercell of 72 atoms whose images lie 10.3 Å apart. There, at one mean-value k-point, away from Γ, VASP relaxed eight defect structures with PBEsol, and then, with r²SCAN+rVV10, the best at each charge that the defect held. A relaxation stops, often at its first step in the second functional, once it is predicted to gain under 4 meV more in the first or 8 meV in the second, and that gain is counted. One that runs out of steps may have up to 50 meV left. The size correction (after Kumagai and Oba) uses a static permittivity of 6 to 21 by axis.", "The 4f electrons of Tm are held in the core, so any band edge, level or trapping that they would bring is left out.", "This Tm has no valence electron left to give once the defect's charge is −1, so at +1 the further holes are on the host's atoms. Only the nearest neighbours are listed, so longer bonds may be left out.", "The remaining notes are on the crystal's structure and ground state.", "In a wide-gap oxide of Ti, V, Nb, Ta, Mo or W, the gap in r²SCAN+rVV10 is typically 0 to 15% below the measured edge of absorption, by our tests."], "caution": "Some of these results are doubtful; see the notes after them.", "structure": {"cell": {"a": 5.02, "b": 5.255, "c": 8.816}, "sites": [["Mg", "2a", 0, 0, 0.0317], ["Mo", "2b", 0, 0.5, 0.6889], ["Te", "2b", 0, 0.5, 0.2465], ["O", "4c", 0.1492, 0.2831, 0.5721], ["O", "4c", 0.2233, 0.671, 0.1065], ["O", "4c", 0.2346, 0.1733, 0.2068]], "relaxed_in": "r²SCAN+rVV10", "starting_structure": "a measured one from the Crystallography Open Database"}, "values": {"host_band_gap_eV": 5.24, "stable_charges": [1, 0, -1], "transition_levels": [{"charges": "+1/0", "above_valence_band_eV": 2.02, "below_conduction_band_eV": 3.22}, {"charges": "0/-1", "above_valence_band_eV": 2.16, "below_conduction_band_eV": 3.09}]}, "ground_state": {"method": "r²SCAN+rVV10", "program": "our DFT code", "energy_above_hull_meV_per_atom": 11, "magnetic_order": "none"}, "notes_on_the_results": {"notes": ["VASP then ran DD-RSH-CAM on four of the defect's structures and on the perfect cell, with the atoms held. Those are the states that were stable in r²SCAN or might become so, and the hybrid hasn't tested any other charge. The valence-band top is the perfect cell's highest level, moved by r²SCAN's step from its k-point to the true top, and the gap of 5.2 eV is DD-RSH-CAM's by our DFT code. These values leave out spin–orbit coupling, which narrows the ground state's gap by 0.03 eV. DD-RSH-CAM's share of exact exchange falls from 100% at short range to 24% at long range, which is the inverse of the crystal's electronic permittivity, and is half way between at 0.4 Å. Where a band edge is made of d levels whose shell isn't full, DD-RSH-CAM's gap can be far too wide: by 1 to 3 eV in the monoxides from MnO to NiO (Liu et al., 2020, J. Phys.: Condens. Matter 32, 015502). In our tests it is 0.7 eV too wide in TiO₂, whose shell is empty, and in LiCoO₂, whose cobalt has no moment, it is 6.5 eV where HSE06 gives 4.2.", "As the Fermi level rises through the gap, the defect's charge goes from +1 to 0, then −1. (+1/0) lies 2.02 eV above the valence-band top and 3.22 eV below the conduction-band bottom. (0/−1) lies 2.16 eV above the valence-band top and 3.09 eV below the conduction-band bottom.", "Counting from the valence-band top, the study from r²SCAN+rVV10's energies, in HSE06's gap of 4.2 eV, has (+1/0) unsettled at 1.02 eV; (0/−1) at 1.64 eV. That puts (0/−1) 2.55 eV below HSE06's conduction-band bottom. That study's energy at a charge of 0 isn't plain r²SCAN's, whose self-interaction tends to spread a carrier. The trapped hole's energy is taken from its orbital, as calculated in the same structure without that carrier.", "At a charge of −1, it has 6 O at 2.20 to 2.39 Å, where Te had 4 O at 1.89 to 2.11 Å, and lies 0.4 Å off the site. At a charge of 0, with one unpaired electron and 82% of the atoms' spin on one O, it has 8 O at 2.20 to 2.64 Å, where Te had 4 O at 1.89 to 2.11 Å, and lies 0.5 Å off the site. At a charge of +1, it has 8 O at 2.23 to 2.59 Å, where Te had 4 O at 1.89 to 2.11 Å, and lies 0.5 Å off the site, and 4 O atoms have moved 0.7 to 0.9 Å off their sites.", "At a charge of +1, DD-RSH-CAM leaves a force of 1.5 eV/Å, net of any in the perfect cell, on an atom, so that state might gain up to some tenths of an eV by relaxing. With self-interaction taken out, the study in r²SCAN traps a hole 1.64 eV from the valence-band top, at a charge of 0. Methods can differ by half an eV or more on such a carrier, even on one structure.", "The charge 0 is stable by only 0.07 eV, which is within this method's error, so it may not be stable at all."]}, "run_times": {"this_property": ["Our DFT code, r²SCAN DFPT permittivity and Born charges with their ground state (18 atoms, 48 k-points, further k-points of its own for the field's response): 19 s on 16 vCPUs (AMD EPYC).", "Our DFT code, RPA@r²SCAN dielectric matrix at one q-point with its ground state (18 atoms, 4 k-points, 970 empty bands, 150 eV screening cutoff): 47 s on 16 vCPUs (AMD EPYC).", "Our DFT code, DD-RSH-CAM single point (18 atoms, 24 k-points): 26 s on 16 vCPUs (AMD EPYC).", "Our DFT code, DD-RSH-CAM's screened stand-in single point with band energies (18 atoms, 24 k-points, bands at 6 k-points): 91 s on 16 vCPUs (AMD EPYC).", "Our DFT code, r²SCAN single point, 2 runs (18 atoms): 19 s (48 k-points) and 27 s (150 k-points) on 4 vCPUs (AMD EPYC).", "Our DFT code, r²SCAN single point with band energies (18 atoms, 48 k-points, bands at 72 k-points): 12 s on 16 vCPUs (AMD EPYC).", "Our DFT code, r²SCAN single point with band energies, 3 runs (18 atoms): from 19 s (48 k-points, bands at 27 k-points) to 22 s (72 k-points, bands at 4 k-points) on 4 vCPUs (AMD EPYC), summing to 63 s.", "Our DFT code, HSE06 single point with band energies (18 atoms, 24 k-points, bands at 6 k-points): 81 s on 16 vCPUs (AMD EPYC).", "Our DFT code, r²SCAN DFPT Γ-point phonons, permittivity and Born charges with their ground state (18 atoms, 48 k-points, further k-points of its own for the field's response): 58 s on 16 vCPUs (AMD EPYC).", "pydefect, finite-size charge corrections, 17 runs: 2 to 4 s each on 4 vCPUs, summing to 39 s.", "Its runs, timed or not, include those on the perfect crystal, and the semilocal search for the defect's structures."]}}